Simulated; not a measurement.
{"formula": "Li2W2O7", "space_group": "P-1", "property": "point defect", "of": {"defect": "interstitial O"}, "method": {"name": "r²SCAN supercell at one k-point, searched from several starting structures in PBEsol, corrected for its size, and set against HSE06's band edges", "program": "VASP 6.6.1, with our DFT code for the band edges and the permittivity, and pydefect 0.10.1 for the correction"}, "notes": ["Charges from +2 to −2 were calculated, in a supercell of 88 atoms whose images lie 9.6 Å apart. There, at one mean-value k-point, away from Γ, VASP relaxed 18 defect structures with PBEsol, and then, with r²SCAN, the best at each charge that the defect held. A relaxation stops, often at its first step in the second functional, once it is predicted to gain under 4 meV more in the first or 8 meV in the second, and that gain is counted. One that runs out of steps may have up to 50 meV left. The size correction (after Kumagai and Oba) uses a static permittivity of 5.9 to 11.6 by axis.", "Each charge's spin was chosen at a k-point that splits degenerate levels, and in PBEsol unless another came close there, so a higher one may be the true one. Only its likeliest places were calculated, so a lower one may have been missed. Only the nearest neighbours are listed, so longer bonds may be left out. In such a compound of W, HSE06's gap may be too wide as well as too narrow, and the levels' depths err with it. The edges' error also passes into the formation energies of charged states, and of those with a shallow or localised carrier.", "The remaining notes are on the crystal's structure and ground state.", "In a wide-gap oxide of Ti, V, Nb, Ta, Mo or W, the gap in r²SCAN is typically 0 to 15% below the measured edge of absorption, by our tests."], "caution": "The crystal's structure or ground state is in some doubt; see the notes after the results.", "structure": {"cell": {"a": 5.06, "b": 7.049, "c": 8.33, "alpha": 69.66, "beta": 77.44, "gamma": 84.82}, "sites": [["Li", "2i", 0.3093, 0.2394, 0.4046], ["Li", "2i", 0.1409, 0.5024, 0.7666], ["W", "2i", 0.1873, 0.9507, 0.8354], ["W", "2i", 0.3017, 0.7466, 0.3221], ["O", "2i", 0.0497, 0.1063, 0.6323], ["O", "2i", 0.0799, 0.7118, 0.8679], ["O", "2i", 0.1801, 0.9144, 0.0749], ["O", "2i", 0.1789, 0.5217, 0.3201], ["O", "2i", 0.3553, 0.6868, 0.5362], ["O", "2i", 0.3529, 0.2522, 0.7999], ["O", "2i", 0.4607, 0.0623, 0.266]], "relaxed_in": "r²SCAN", "starting_structure": "a calculated one from the Materials Project"}, "values": {"host_band_gap_eV": 5.11, "stable_charges": [2, 1, 0, -2], "transition_levels": [{"charges": "+2/+1", "above_valence_band_eV": 1.2, "below_conduction_band_eV": 3.91}, {"charges": "+1/0", "above_valence_band_eV": 1.62, "below_conduction_band_eV": 3.49}, {"charges": "0/-2", "above_valence_band_eV": 3.0, "below_conduction_band_eV": 2.11}], "formation_energy_with_fermi_level_at_valence_band_top_eV": {"+2": -0.63, "+1": 0.57, "0": 2.19, "-1": 5.43, "-2": 8.19}, "formation_energy_with_fermi_level_in_mid_gap_eV": 2.19, "growth_for_these_energies": {"favours_the_defect": "most", "chemical_potentials_from_elements_at_0_K_eV": {"O": -1.1}, "in_equilibrium_with": ["O₂ gas at 1000 K and 1 bar"]}, "opposite_growth": {"chemical_potentials_from_elements_at_0_K_eV": {"O": -2.54}, "in_equilibrium_with": ["solid Li₂WO₄ from the Materials Project", "solid W₁₇O₄₇ from the Materials Project"], "adds_to_formation_energy_eV": 1.44}, "unpaired_electrons": {"+2": 2, "+1": 1, "0": 0, "-2": 0}, "capture_of_a_carrier": {"charge_before": -2, "captures": "hole", "zero_phonon_line_eV": 2.77, "relaxation_energy_eV": 1.34, "mean_phonon_energy_meV": 43, "huang_rhys_factor": 31.1, "classical_barrier_to_nonradiative_capture_eV": 0.38, "emission_peak_if_radiative_eV": 1.43, "emission_width_at_300_K_eV": 0.68}}, "ground_state": {"method": "r²SCAN", "program": "our DFT code", "energy_above_hull_meV_per_atom": 0, "magnetic_order": "none"}, "notes_on_the_results": {"notes": ["Aligned by the mean electrostatic potential, HSE06's valence-band top lies 0.71 eV below r²SCAN's, and its conduction-band bottom 0.43 eV above r²SCAN's, whose gap is 3.96 eV with the supercell's settings. These values leave out spin–orbit coupling, which narrows the ground state's gap by 0.03 eV. Unless it is said below, a deep level stays put while those edges move, so its depth changes by that edge's shift.", "The level (0/−2) takes more than one electron at once (negative U), and there the charge −1 lies 0.24 eV higher.", "At a charge of −2, it has 1 W at 1.80 Å and 2 Li at 2.03 to 2.09 Å, and 2 O atoms have moved 0.7 to 0.9 Å away from it. At a charge of 0, it has 1 O at 1.51 Å. At a charge of +1, with one unpaired electron and 90% of the atoms' spin on two O, it has 1 O at 1.33 Å. At a charge of +2, with two unpaired electrons and 95% of the atoms' spin on two O, it has 1 O at 1.23 Å.", "From its element at 0 K, whatever else that would form, it costs 1.10 eV less.", "At a charge of −2 the defect can capture a hole from the valence-band top, which frees 2.77 eV. The atoms then move, by 4.4 amu^½ Å in mass-weighted distance, and give 1.34 eV to phonons, so the emission peaks at 1.43 eV. Of that relaxation, 0.25 eV is the correction for the cell's size, mostly for the ions' polarisation beyond it. The motion and its forces are only those within the cell. By the forces that set off that motion, the phonons' mean energy is 43 meV, and so the Huang–Rhys factor is 31. That makes the band 0.56 eV wide at half its height in the cold, and 0.68 eV at 300 K. The two states' parabolas cross 0.38 eV up, which is the classical barrier to capture without light. Any error in HSE06's gap passes into these energies. This capture is at the level (−1/−2), 2.77 eV above the valence-band top and 2.34 eV below the conduction-band bottom. That isn't among the levels above, since the state at a charge of −1 misses being stable by 0.24 eV where it comes nearest. In that state, with one unpaired electron and 86% of the atoms' spin on two O, it has 1 W at 1.89 Å, 1 O at 2.07 Å and 1 Li at 2.24 Å. Stiff modes rule the phonons' mean energy, so the Huang–Rhys factor is a lower bound. The hole is taken from its band's edge, though by this method it first traps itself in this crystal, by 0.91 eV, which would lower the zero-phonon line by as much. In our tests in GaN, this method's emission peaks were 0.15 to 0.9 eV too low.", "O₂ is taken as no richer than at 1000 K and 1 bar, and all else is at 0 K. With the Fermi level less than 0.32 eV above the valence-band top, or less than 1.01 eV below the conduction-band bottom, its energy is below zero, so it would form until it had pushed the Fermi level back.", "The remaining notes are on the crystal's structure and ground state.", "The crystal's relaxation moved far from the starting structure."], "on_the_method": {"known_error": "This sort of defect wasn't checked systematically, but donors' levels deeper than 0.1 eV were 0.4 eV from measured ones on average, and anion vacancies' 0.6 eV; formation energies were 0.5 eV off for Schottky and Frenkel pairs, nearly all in halides, and a like calculation of neutral oxygen vacancies was 0.8 eV off."}}, "run_times": {"this_property": ["Our DFT code, r²SCAN single point (22 atoms, 45 k-points): 18 s on 4 vCPUs (AMD EPYC).", "Our DFT code, HSE06 single point with band energies (22 atoms, 24 k-points, bands at 4 k-points): 87 s on 16 vCPUs (AMD EPYC).", "Our DFT code, r²SCAN single point with band energies (22 atoms, 72 k-points, bands at 4 k-points): 10 s on 16 vCPUs (AMD EPYC).", "Our DFT code, r²SCAN DFPT Γ-point phonons, permittivity and Born charges with their ground state (22 atoms, 45 k-points, further k-points of its own for the field's response): 45 s on 16 vCPUs (AMD EPYC).", "pydefect, finite-size charge corrections, 19 runs: 2 to 3 s each on 4 vCPUs (AMD EPYC), summing to 43 s.", "Its runs, timed or not, include those on the perfect crystal, and any on an element, but not those behind its hull of competing phases."]}}